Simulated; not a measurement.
{"formula": "RuIr2Zn", "space_group": "P4/mmm", "property": "Bader charges", "method": {"name": "r²SCAN, with Bader's analysis of the density", "program": "our DFT code", "known_error": "In our tests on over 100 crystals, our DFT code's and VASP's mean charges of an element differed by 0.01 e in the median, and by about 0.3 e at most, in perchlorates, where our DFT code's match a calculation with all the electrons."}, "notes": ["A Bader charge is not an oxidation state: in a salt it's usually smaller, and in an alloy it also counts how the atoms share the space.", "Our own script averages the atoms' charges, and gives any maximum of the density on a bond between two like atoms of a non-metal or metalloid to those atoms.", "Electrons between the atoms, as in an electride, count as an atom's unless the density has a maximum there.", "The values leave out spin–orbit coupling."], "structure": {"cell": {"a": 2.732, "c": 7.405}, "sites": [["Ru", "1a", 0, 0, 0], ["Ir", "2h", 0.5, 0.5, 0.2467], ["Zn", "1b", 0, 0, 0.5]], "relaxed_in": "r²SCAN", "starting_structure": "a calculated one from the Alexandria database"}, "values": {"mean_charges_e": {"Ru": 0.35, "Ir": -0.43, "Zn": 0.52}, "mean_basin_volumes_Å3": {"Ru": 12.5, "Ir": 16.2, "Zn": 10.4}}, "ground_state": {"method": "r²SCAN", "program": "our DFT code", "energy_above_hull_meV_per_atom": 27, "magnetic_order": "none"}, "run_times": {"this_property": ["Our DFT code, r²SCAN single point with Bader charges (4 atoms, 3,888 k-points): 20 s on 4 vCPUs (AMD EPYC)."]}}